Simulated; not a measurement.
{"material": "amorphous SiO₂/largely crystalline HfO₂ with an oxide layer of 50% Ga and 50% V", "family": "dipole layers between amorphous silica and largely crystalline hafnia", "design": {"dopant": "V", "codopant": "Ga", "share": 50}, "added_cations_1e14_per_cm2": {"Ga": 3.63, "V": 3.63}, "method": "Learned potentials made this structure. NEP89 quenched the two films, and PET-MAD relaxed them, and then, with every mass set to 25 u, melted the middle of the stack at 5000 K, held it at 3200 K for 4.5 ps, cooled it to 1400 K in 9 ps and then to 100 K, and relaxed it. r²SCAN at 500 eV (PAW, Γ point, dipole correction) then relaxed it for up to 12 steps, towards 0.12 eV/Å. Atoms tagged 0 stayed where the potentials put them, and those tagged 2 moved as one body. The undoped stacks' and crystalline oxides' values were calculated beforehand in the DFT code, with the same PAW files. A threshold shift is the vacuum step of a blank, which is the same stack with a layer of HfO₂, less this stack's.", "check_against_measurements": "This method missed its check: for six elements, differences between mean shifts were 0.32 V off, where 0.25 was allowed and predicting no change gives 0.44. That supports a large change's direction, and not its size. The other quantities are unchecked. No measured shift was compared for Ga. No measured shift was compared for V.", "limits": "There is no silicon channel, gate metal or fixed charge, and the layer was put at the interface by hand. The potentials have no explicit long-range electrostatics. PET-MAD's energies favour large dipoles more than r²SCAN's do, so it probably exaggerates differences between layers. The slab's free faces can set its gap. The melt's height is fixed by an assumed volume for each oxide, which the added thickness mostly repeats.", "note": "This is one small glass. Its step scatters from glass to glass by 0.6 to 1.2 V, depending on the layer, so only the mean of many is a prediction. A state's shares are as the DFT code divides it among the atoms, and another division would give other shares.", "zero_of_the_shifts": "The blank only adds HfO₂ to HfO₂, which should shift nothing, yet its vacuum step lies 0.26 ± 0.05 V from that of the stack with no layer, for an unknown cause. So the zero of these shifts is unsure by about that much, and those from the blank were mostly more negative than the measured ones. This layer's mean shift is negative from the blank and positive from the stack with no layer, so the calculation doesn't show which way it moves a threshold.", "threshold_shift_of_all_cells_V": {"mean": -0.063, "standard_error": 0.073, "cells": 124, "mean_from_the_stack_with_no_layer": 0.216}, "r2SCAN": {"vacuum_step_hafnia_less_silica_eV": -0.447, "slab_gap_eV": 1.741, "highest_filled_state_shares": {"O": 0.95, "Si": 0.0, "Hf": 0.04, "V": 0.0, "Ga": 0.0}, "lowest_empty_state_shares": {"O": 0.27, "Si": 0.0, "Hf": 0.01, "V": 0.7, "Ga": 0.01}, "threshold_shift_V": -1.407, "largest_force_left_eV_per_angstrom": 0.079, "dopants": {"Ga": {"effective_coordination_number": 4.63, "oxygen_bond_angstrom": 1.891, "share_of_its_oxygens_on_Si": 0.0, "share_of_its_oxygens_on_Hf": 0.78}, "V": {"effective_coordination_number": 3.82, "oxygen_bond_angstrom": 1.71, "share_of_its_oxygens_on_Si": 0.13, "share_of_its_oxygens_on_Hf": 0.53}}, "Si_O_Si_bridges": 44, "oxygens_on_one_Si": 8, "O_O_bonds": 0}, "structure_from_the_learned_potentials": {"cell_angstrom": [10.5, 10.5, 29.0], "elements": "O O O O O O O O O O Si O O Si O Si O Si Si Si O O Si O Si Si O O O O O O O O O Si Si Si Si O O O O Si Si Si Si O O O O O O Si O Si Si Si O Si Si O O O Si O O O O O O O Hf O O Hf O O O Hf Hf O Hf O Hf Hf Hf Hf O Hf O O Hf O O O Hf Hf Hf O O O O O O O O O O O O Hf Hf O Hf Hf O O O Hf O O Hf O O O O O Hf O O O O O O Hf O O Hf O O O O Hf V Ga O O O O O Ga O O O O O O O V O O O Ga V V Ga O", "tags": "000000101001100110010111001110000001011111110011010100101011101010111111111211222211112211212122112222211112221211221211111121212122122122112222111111111111111111111111", "positions_angstrom": [[5.554, 1.892, 6.128], [6.562, 4.452, 5.619], [10.26, 9.547, 7.565], [0.335, 1.472, 8.684], [4.855, 10.169, 7.492], [3.696, 0.195, 5.151], [9.573, 4.378, 11.821], [0.95, 10.071, 5.238], [8.693, 6.684, 12.654], [6.982, 8.707, 7.593], [5.445, 3.518, 6.422], [8.098, 1.336, 16.872], [5.163, 0.524, 11.972], [2.313, 3.588, 6.055], [0.058, 5.784, 7.831], [3.547, 6.679, 9.12], [3.987, 4.029, 10.848], [0.138, 5.9, 6.216], [1.889, 1.726, 8.287], [4.487, 8.387, 13.872], [4.656, 7.613, 8.397], [1.975, 7.104, 8.995], [1.607, 7.713, 13.336], [7.962, 3.844, 9.734], [2.177, 0.62, 5.612], [10.296, 10.442, 8.894], [7.112, 3.556, 12.399], [3.014, 9.588, 17.05], [8.699, 1.881, 11.333], [8.821, 9.131, 5.534], [3.919, 3.954, 5.964], [5.776, 3.847, 8.012], [0.394, 7.495, 5.866], [2.238, 0.575, 7.22], [6.264, 9.827, 5.352], [5.886, 9.644, 11.473], [7.304, 8.705, 5.98], [5.248, 0.729, 13.575], [0.802, 5.98, 9.265], [10.439, 2.04, 14.223], [8.861, 10.446, 9.604], [6.108, 5.51, 10.012], [3.911, 6.661, 10.702], [2.936, 3.915, 9.609], [7.601, 5.665, 6.062], [6.919, 4.729, 8.816], [8.677, 0.284, 11.195], [5.402, 8.478, 12.512], [7.612, 5.646, 7.684], [3.555, 5.115, 8.593], [9.173, 5.46, 5.615], [9.908, 10.182, 12.051], [2.057, 3.175, 7.603], [10.387, 9.056, 6.022], [0.952, 9.95, 9.96], [5.102, 0.3, 6.008], [4.869, 5.397, 11.108], [5.566, 8.991, 8.358], [1.449, 4.593, 9.873], [0.939, 10.094, 11.572], [8.304, 3.455, 11.308], [7.103, 7.134, 5.525], [3.185, 7.461, 13.616], [1.957, 2.213, 5.189], [9.974, 5.961, 11.925], [1.336, 4.87, 5.705], [5.652, 9.411, 9.908], [0.798, 6.385, 12.814], [5.089, 7.853, 15.255], [10.238, 6.484, 10.394], [2.813, 2.23, 9.548], [7.447, 9.908, 11.7], [0.948, 9.729, 16.112], [2.099, 3.495, 13.631], [8.435, 7.049, 20.049], [1.319, 7.246, 22.316], [6.701, 5.781, 14.763], [9.598, 9.504, 19.644], [8.319, 5.881, 23.792], [10.069, 4.581, 23.421], [4.821, 1.997, 22.319], [4.821, 5.878, 23.788], [4.726, 8.58, 18.235], [6.288, 4.952, 17.541], [7.557, 10.121, 15.844], [5.24, 6.194, 16.354], [6.567, 9.83, 23.418], [6.572, 4.585, 23.419], [9.326, 6.131, 15.292], [6.64, 5.907, 19.412], [6.568, 8.358, 22.026], [8.153, 4.516, 19.248], [1.318, 1.996, 22.32], [1.303, 6.536, 20.068], [1.318, 8.686, 23.841], [8.317, 0.628, 23.796], [6.481, 0.902, 19.739], [9.924, 5.492, 19.721], [10.067, 9.832, 23.419], [3.07, 3.107, 22.035], [10.069, 3.108, 22.033], [8.316, 8.687, 23.838], [4.822, 3.438, 23.845], [1.016, 8.402, 14.665], [8.204, 8.944, 17.507], [4.703, 7.288, 20.06], [9.678, 6.469, 17.959], [4.816, 0.628, 23.791], [10.069, 8.357, 22.029], [3.069, 8.359, 22.029], [6.707, 3.278, 15.495], [8.318, 7.246, 22.314], [3.205, 5.904, 19.631], [6.215, 7.361, 17.831], [4.818, 7.246, 22.314], [3.07, 4.581, 23.421], [0.996, 1.781, 20.013], [1.32, 5.877, 23.789], [4.14, 4.794, 15.262], [1.599, 2.618, 18.294], [7.808, 8.318, 14.812], [3.524, 1.81, 17.799], [3.956, 0.614, 16.297], [0.412, 4.279, 18.374], [8.32, 3.438, 23.846], [4.819, 1.826, 20.304], [10.066, 5.829, 21.833], [5.182, 5.413, 12.657], [8.319, 1.995, 22.321], [0.59, 1.14, 17.258], [1.318, 3.435, 23.849], [3.061, 0.58, 21.834], [5.07, 4.739, 19.842], [3.069, 5.83, 21.835], [10.065, 0.579, 21.836], [7.514, 3.347, 17.24], [4.818, 8.686, 23.842], [6.566, 0.58, 21.835], [5.845, 3.928, 13.863], [5.727, 9.67, 19.459], [1.316, 0.627, 23.793], [6.571, 5.83, 21.831], [6.572, 3.108, 22.032], [3.067, 9.833, 23.419], [1.5, 1.832, 13.75], [9.99, 0.732, 19.979], [1.373, 5.574, 15.666], [0.346, 8.632, 17.609], [4.647, 2.125, 14.106], [9.628, 10.36, 15.477], [1.627, 0.96, 12.234], [4.581, 3.109, 19.008], [2.084, 3.208, 16.248], [2.121, 0.787, 15.01], [1.665, 8.802, 12.135], [6.142, 2.319, 18.291], [5.621, 10.15, 16.815], [9.417, 3.574, 16.401], [4.245, 10.03, 14.219], [8.119, 6.743, 14.35], [3.698, 6.676, 17.731], [2.916, 3.991, 19.003], [8.374, 1.598, 20.124], [9.761, 1.726, 16.059], [2.433, 4.372, 15.162], [9.38, 8.302, 18.446], [10.298, 5.21, 16.678], [6.683, 0.447, 14.251]]}, "structure_after_r2SCAN": {"cell_angstrom": [10.5, 10.5, 29.0], "elements": "O O O O O O O O O O Si O O Si O Si O Si Si Si O O Si O Si Si O O O O O O O O O Si Si Si Si O O O O Si Si Si Si O O O O O O Si O Si Si Si O Si Si O O O Si O O O O O O O Hf O O Hf O O O Hf Hf O Hf O Hf Hf Hf Hf O Hf O O Hf O O O Hf Hf Hf O O O O O O O O O O O O Hf Hf O Hf Hf O O O Hf O O Hf O O O O O Hf O O O O O O Hf O O Hf O O O O Hf V Ga O O O O O Ga O O O O O O O V O O O Ga V V Ga O", "tags": "000000101001100110010111001110000001011111110011010100101011101010111111111211222211112211212122112222211112221211221211111121212122122122112222111111111111111111111111", "positions_angstrom": [[5.554, 1.892, 6.128], [6.562, 4.452, 5.619], [10.26, 9.547, 7.565], [0.335, 1.472, 8.684], [4.855, 10.169, 7.492], [3.696, 0.195, 5.151], [9.61, 4.369, 11.772], [0.95, 10.071, 5.238], [8.736, 6.692, 12.563], [6.982, 8.707, 7.593], [5.445, 3.518, 6.422], [8.238, 1.359, 16.78], [5.257, 0.525, 11.917], [2.313, 3.588, 6.055], [0.058, 5.784, 7.831], [3.556, 6.667, 9.108], [4.017, 4.017, 10.82], [0.138, 5.9, 6.216], [1.889, 1.726, 8.287], [4.552, 8.364, 13.805], [4.656, 7.613, 8.397], [1.992, 7.1, 8.964], [1.676, 7.688, 13.257], [7.98, 3.829, 9.696], [2.177, 0.62, 5.612], [10.296, 10.442, 8.894], [7.139, 3.54, 12.322], [3.132, 9.645, 16.907], [8.749, 1.867, 11.314], [8.821, 9.131, 5.534], [3.919, 3.954, 5.964], [5.776, 3.847, 8.012], [0.394, 7.495, 5.866], [2.238, 0.575, 7.22], [6.264, 9.827, 5.352], [5.967, 9.629, 11.444], [7.304, 8.705, 5.98], [5.35, 0.704, 13.517], [0.827, 5.978, 9.243], [10.571, 2.076, 14.093], [8.873, 10.428, 9.611], [6.129, 5.515, 10.013], [3.912, 6.638, 10.69], [2.954, 3.91, 9.595], [7.601, 5.665, 6.062], [6.919, 4.729, 8.816], [8.734, 0.269, 11.203], [5.462, 8.448, 12.446], [7.612, 5.646, 7.684], [3.567, 5.107, 8.575], [9.173, 5.46, 5.615], [9.987, 10.181, 12.035], [2.057, 3.175, 7.603], [10.387, 9.056, 6.022], [0.979, 9.931, 9.912], [5.102, 0.3, 6.008], [4.884, 5.388, 11.097], [5.566, 8.991, 8.358], [1.47, 4.594, 9.862], [1.007, 10.072, 11.522], [8.35, 3.438, 11.259], [7.103, 7.134, 5.525], [3.253, 7.434, 13.547], [1.957, 2.213, 5.189], [10.022, 5.948, 11.87], [1.336, 4.87, 5.705], [5.712, 9.416, 9.888], [0.854, 6.36, 12.749], [5.165, 7.857, 15.188], [10.261, 6.496, 10.355], [2.83, 2.226, 9.531], [7.524, 9.864, 11.702], [1.081, 9.737, 16.01], [2.271, 3.5, 13.477], [8.593, 7.114, 19.872], [1.466, 7.3, 22.146], [6.778, 5.805, 14.646], [9.755, 9.554, 19.481], [8.466, 5.934, 23.622], [10.216, 4.635, 23.251], [4.968, 2.051, 22.149], [4.968, 5.932, 23.618], [4.856, 8.622, 18.088], [6.437, 4.981, 17.423], [7.699, 10.147, 15.751], [5.34, 6.188, 16.268], [6.714, 9.884, 23.248], [6.719, 4.638, 23.249], [9.406, 6.126, 15.169], [6.768, 5.951, 19.284], [6.714, 8.411, 21.856], [8.295, 4.555, 19.12], [1.465, 2.049, 22.15], [1.438, 6.589, 19.901], [1.465, 8.74, 23.671], [8.464, 0.682, 23.625], [6.626, 0.928, 19.578], [10.078, 5.521, 19.57], [10.214, 9.886, 23.249], [3.217, 3.161, 21.864], [10.216, 3.161, 21.863], [8.463, 8.741, 23.668], [4.969, 3.491, 23.675], [1.096, 8.398, 14.573], [8.313, 8.947, 17.392], [4.84, 7.321, 19.904], [9.79, 6.481, 17.804], [4.962, 0.682, 23.621], [10.216, 8.411, 21.859], [3.216, 8.412, 21.859], [6.896, 3.332, 15.389], [8.465, 7.299, 22.144], [3.335, 5.934, 19.484], [6.328, 7.388, 17.692], [4.965, 7.3, 22.144], [3.217, 4.635, 23.251], [1.152, 1.823, 19.868], [1.467, 5.93, 23.619], [4.255, 4.734, 15.223], [1.743, 2.647, 18.152], [7.903, 8.34, 14.716], [3.655, 1.87, 17.638], [4.096, 0.664, 16.154], [0.57, 4.316, 18.238], [8.467, 3.492, 23.675], [4.97, 1.858, 20.136], [10.213, 5.882, 21.663], [5.2, 5.398, 12.644], [8.466, 2.049, 22.15], [0.72, 1.145, 17.151], [1.465, 3.489, 23.678], [3.208, 0.633, 21.664], [5.207, 4.777, 19.698], [3.216, 5.884, 21.664], [10.212, 0.633, 21.665], [7.683, 3.386, 17.162], [4.966, 8.74, 23.672], [6.713, 0.634, 21.664], [5.923, 3.906, 13.818], [5.859, 9.701, 19.314], [1.463, 0.681, 23.623], [6.718, 5.884, 21.661], [6.719, 3.162, 21.861], [3.214, 9.887, 23.249], [1.625, 1.846, 13.63], [10.14, 0.782, 19.81], [1.495, 5.595, 15.503], [0.466, 8.618, 17.471], [4.74, 2.07, 14.129], [9.759, 10.395, 15.358], [1.733, 0.931, 12.136], [4.723, 3.151, 18.859], [2.131, 3.211, 16.08], [2.233, 0.804, 14.881], [1.731, 8.764, 12.047], [6.27, 2.355, 18.131], [5.753, 10.196, 16.69], [9.579, 3.585, 16.283], [4.334, 10.008, 14.131], [8.189, 6.759, 14.253], [3.81, 6.696, 17.589], [3.06, 4.031, 18.846], [8.52, 1.647, 19.931], [9.895, 1.74, 15.947], [2.544, 4.373, 15.015], [9.501, 8.314, 18.332], [10.433, 5.24, 16.536], [6.799, 0.454, 14.158]]}, "run_times": ["melt and quench of 2 cells with the learned potential PET-MAD, 64 runs (168 atoms): 2,579 to 6,578 s each on 4 vCPUs (AMD EPYC, Intel Xeon).", "r²SCAN relaxation, 128 runs (168 atoms): 126 to 1,663 s each on 16 vCPUs (AMD EPYC, Intel Xeon).", "HSE06 single point, 4 runs (168 atoms): 616 to 1,709 s each on 16 vCPUs (AMD EPYC, Intel Xeon)."]}